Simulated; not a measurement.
{"formula": "CaAuGa5", "space_group": "P4/mmm", "property": "relaxed structure and formation energy", "method": {"name": "r²SCAN", "program": "our DFT code", "known_error": "On alloys and other crystals with few anions or none in our tests, it missed measured formation enthalpies by 0.05 eV per atom and volumes by 1.5% on average. Its competing phases and elements may have used any of our builds. Put on one zero, their energies agreed within 0.13 meV per atom in nine of ten, but about one magnetic run in fifty ended in another state."}, "notes": ["A learned potential took the relaxation's first steps, and DFT finished it. No distortion of lower symmetry was looked for, except any that an order of spins or orbitals brings, so the crystal may be unstable against one.", "The values with spin–orbit coupling rest on a further run, with no atom moved. All the others leave it out. In our tests on six compounds, our DFT code and VASP differed by 0.01 eV per atom on average in the coupling's effect on the formation energy.", "The hull is built from a list of measured and predicted phases of these elements, in the same method. Most of those were relaxed by a learned potential and then loosely by DFT, which in a few left the potential's cell as it was.", "In our tests the cohesive energies of 22 transition metals missed by 0.4 eV per atom on average, and a compound carries its elements' errors in proportion.", "The states at the Fermi level are averaged over about 0.1 eV.", "A label such as Ga1 counts that element's sites, in the structure's order.", "The formation energy is relative to fcc Ca, fcc Au and α-Ga.", "Our list of phases has no other structure of this formula, so none was compared."], "values": {"formation_energy_eV_per_atom": -0.262, "energy_above_hull_meV_per_atom": 142, "cohesive_energy_eV_per_atom": 3.08, "band_gap_eV": 0.0, "states_at_fermi_level_per_eV_per_atom": 0.36, "unenhanced_sommerfeld_coefficient_mJ_per_K2_per_mol_of_atoms": 0.84, "density_g_per_cm3": 7.15, "volume_Å3_per_atom": 19.42, "magnetic_order": "none", "formation_energy_with_spin_orbit_eV_per_atom": -0.273, "band_gap_with_spin_orbit_eV": 0.0, "states_at_fermi_level_with_spin_orbit_per_eV_per_atom": 0.36, "dimensions_of_bonding": 3, "is_polar": false, "nearest_neighbours_Å": {"Au–Ga": 2.65, "Ga–Ga": 2.89, "Ca–Ga": 2.98}, "neighbours": {"Ca": "12 Ga (8 at 2.98 and 4 at 3.15 Å)", "Au": "8 Ga at 2.65 Å [cube]", "Ga1": "8 Ga at 2.98 Å and 4 Ca at 3.15 Å [cuboctahedron]", "Ga2": "2 Au at 2.65 Å, 7 Ga (1 at 2.89, 2 at 2.98 and 4 at 3.15 Å) and 2 Ca at 2.98 Å"}, "shortest_distances_of_other_pairs_Å": {"Ca–Au": 3.43}, "lowest_mixture_of_other_formulas": [{"formula": "Ca2AuGa7", "space_group": "P4mm", "share_of_atoms": 0.714, "formation_energy_eV_per_atom": -0.498, "structure_is_from": "the Materials Project"}, {"formula": "AuGa2", "space_group": "Fm-3m", "share_of_atoms": 0.214, "formation_energy_eV_per_atom": -0.225, "structure_is_from": "the Materials Project"}, {"formula": "Ga", "share_of_atoms": 0.071}], "energy_above_that_mixture_meV_per_atom": 142}, "structure": {"cell": {"a": 4.45, "c": 6.867}, "sites": [["Ca", "1a", 0, 0, 0], ["Au", "1b", 0, 0, 0.5], ["Ga", "1c", 0.5, 0.5, 0], ["Ga", "4i", 0, 0.5, 0.2893]], "relaxed_in": "r²SCAN", "before_relaxation": {"source": "a calculated one from the Alexandria database", "space_group": "P4/mmm", "cell": {"a": 4.543, "c": 6.852}, "sites": [["Ca", "1a", 0, 0, 0], ["Au", "1b", 0, 0, 0.5], ["Ga", "1c", 0.5, 0.5, 0], ["Ga", "4i", 0, 0.5, 0.2871]]}}, "notes_on_the_results": {"notes": ["No moments survive from a start with parallel spins."]}, "run_times": {"relaxation_and_ground_state": ["The learned potential PET-MAD, first guess at the structure, which DFT may not use (7 atoms): 12 s on 4 vCPUs (AMD EPYC).", "Our DFT code, r²SCAN single point, 4 runs (7 atoms): from 6 s (256 k-points, light settings) to 9 s (64 k-points, spin-polarised) on 4 vCPUs, summing to 30 s.", "Our DFT code, r²SCAN relaxation (7 atoms, 294 k-points, 6 steps): 15 s on 4 vCPUs (Intel Xeon).", "Our DFT code, r²SCAN relaxation (7 atoms, 640 k-points, 4 steps): 9 s on 16 vCPUs (AMD EPYC).", "Our DFT code, r²SCAN single point with band energies (7 atoms, 384 k-points, bands at 160 k-points): 10 s on 4 vCPUs (AMD EPYC).", "Our DFT code, r²SCAN single point with density of states (7 atoms, 245 k-points, 1,960-point k-mesh for the density of states): 17 s on 4 vCPUs (Intel Xeon).", "Our DFT code, r²SCAN+SOC single point with density of states (7 atoms, 245 k-points, 1,960-point k-mesh for the density of states): 26 s on 16 vCPUs (Intel Xeon).", "Together these used 15 vCPU-minutes."]}}